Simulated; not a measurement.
{"formula": "Sr2Au3Ga4Si2", "space_group": "Cmmm", "property": "relaxed structure and formation energy", "method": {"name": "r²SCAN", "program": "our DFT code", "known_error": "On alloys and other crystals with few anions or none in our tests, it missed measured formation enthalpies by 0.05 eV per atom and volumes by 1.5% on average. Its competing phases and elements may have used any of our builds. Put on one zero, their energies agreed within 0.13 meV per atom in nine of ten, but about one magnetic run in fifty ended in another state."}, "notes": ["A learned potential took the relaxation's first steps, and DFT finished it. No distortion of lower symmetry was looked for, except any that an order of spins or orbitals brings, so the crystal may be unstable against one.", "The values with spin–orbit coupling rest on a further run, with no atom moved. All the others leave it out. In our tests on six compounds, our DFT code and VASP differed by 0.01 eV per atom on average in the coupling's effect on the formation energy.", "The hull is built from a list of measured and predicted phases of these elements, in the same method. Most of those were relaxed by a learned potential and then loosely by DFT, which in a few left the potential's cell as it was.", "In our tests the cohesive energies of 22 transition metals missed by 0.4 eV per atom on average, and a compound carries its elements' errors in proportion.", "The states at the Fermi level are averaged over about 0.1 eV.", "A label such as Au1 counts that element's sites, in the structure's order.", "The formation energy is relative to fcc Sr (ferromagnetic in r²SCAN, unlike the real metal; the moments lower that metal by about 8 meV per Sr atom), fcc Au, α-Ga and diamond Si.", "Our list of phases has no other structure of this formula, so none was compared."], "structure": {"cell": {"a": 4.244, "b": 24.299, "c": 4.475}, "sites": [["Sr", "4i", 0, 0.1733, 0], ["Au", "2a", 0, 0, 0], ["Au", "4j", 0, 0.3765, 0.5], ["Ga", "4i", 0, 0.4376, 0], ["Ga", "4j", 0, 0.0591, 0.5], ["Si", "4j", 0, 0.2751, 0.5]], "relaxed_in": "r²SCAN", "before_relaxation": {"source": "a calculated one, made by putting other elements into a structure from the Materials Project or the Crystallography Open Database and relaxing it with the learned potential PET-OMat", "space_group": "Cmmm", "cell": {"a": 4.35, "b": 24.147, "c": 4.541}, "sites": [["Sr", "4i", 0, 0.1745, 0], ["Au", "2a", 0, 0, 0], ["Au", "4j", 0, 0.3767, 0.5], ["Ga", "4i", 0, 0.437, 0], ["Ga", "4j", 0, 0.06, 0.5], ["Si", "4j", 0, 0.274, 0.5]]}}, "values": {"formation_energy_eV_per_atom": -0.513, "energy_above_hull_meV_per_atom": 27, "cohesive_energy_eV_per_atom": 3.65, "band_gap_eV": 0.0, "states_at_fermi_level_per_eV_per_atom": 0.33, "unenhanced_sommerfeld_coefficient_mJ_per_K2_per_mol_of_atoms": 0.79, "density_g_per_cm3": 7.92, "volume_Å3_per_atom": 20.98, "magnetic_order": "none", "formation_energy_with_spin_orbit_eV_per_atom": -0.533, "band_gap_with_spin_orbit_eV": 0.0, "states_at_fermi_level_with_spin_orbit_per_eV_per_atom": 0.33, "dimensions_of_bonding": 3, "is_polar": false, "nearest_neighbours_Å": {"Si–Si": 2.45, "Au–Si": 2.46, "Au–Ga": 2.61, "Sr–Au": 3.31}, "neighbours": {"Sr": "4 Au at 3.31 Å, 6 Si (4 at 3.33 and 2 at 3.34 Å) and 4 Ga (2 at 3.43 and 2 at 3.57 Å)", "Au1": "8 Ga (4 at 2.61 and 4 at 2.66 Å) [cube]", "Au2": "1 Si at 2.46 Å, 4 Ga (2 at 2.64 and 2 at 2.68 Å) and 4 Sr at 3.31 Å", "Ga1": "4 Au (2 at 2.61 and 2 at 2.68 Å), 5 Ga (1 at 3.03 and 4 at 3.09 Å) and 2 Sr at 3.43 Å", "Ga2": "4 Au (2 at 2.64 and 2 at 2.66 Å), 5 Ga (1 at 2.87 and 4 at 3.09 Å) and 2 Sr at 3.57 Å", "Si": "2 Si at 2.45 Å, 1 Au at 2.46 Å and 6 Sr (4 at 3.33 and 2 at 3.34 Å)"}, "lowest_mixture_of_other_formulas": [{"formula": "SrAu2Ga2", "space_group": "P4/nmm", "share_of_atoms": 0.519, "formation_energy_eV_per_atom": -0.64, "structure_is_from": "the Materials Project"}, {"formula": "SrAuGa3", "space_group": "Cmcm", "share_of_atoms": 0.26, "formation_energy_eV_per_atom": -0.593, "structure_is_by_analogy": true}, {"formula": "Si", "share_of_atoms": 0.143}, {"formula": "Sr2AuSi3", "space_group": "Fmmm", "share_of_atoms": 0.078, "formation_energy_eV_per_atom": -0.692, "structure_is_from": "OQMD"}], "energy_above_that_mixture_meV_per_atom": 27}, "notes_on_the_results": {"notes": ["No moments survive from a start with parallel spins."]}, "run_times": {"relaxation_and_ground_state": ["The learned potential PET-MAD, first guess at the structure, which DFT may not use (11 atoms): 18 s on 4 vCPUs (Intel Xeon).", "Our DFT code, r²SCAN single point, 3 runs (11 atoms): from 14 s (160 k-points, light settings) to 25 s (160 k-points, spin-polarised, light settings) on 4 vCPUs (AMD EPYC), summing to 55 s.", "Our DFT code, r²SCAN single point (11 atoms, 495 k-points): 13 s on 16 vCPUs (AMD EPYC).", "Our DFT code, r²SCAN relaxation, 2 runs (11 atoms): 11 s (160 k-points, 5 steps) and 20 s (495 k-points, 4 steps) on 16 vCPUs (AMD EPYC).", "Our DFT code, r²SCAN single point with band energies (11 atoms, 243 k-points, bands at 177 k-points): 13 s on 16 vCPUs (AMD EPYC).", "Our DFT code, r²SCAN single point with density of states (11 atoms, 100 k-points, 800-point k-mesh for the density of states): 15 s on 16 vCPUs (AMD EPYC).", "Our DFT code, r²SCAN+SOC single point with density of states (11 atoms, 100 k-points, 800-point k-mesh for the density of states): 36 s on 16 vCPUs (AMD EPYC).", "Together these used 34 vCPU-minutes."]}}